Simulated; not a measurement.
{"material": "monolayer WS₂ on Tl(0001)", "family": "contacts to monolayer semiconductors", "design": {"channel": "WS2", "contact": "Tl", "face": null}, "system": "monolayer WS₂ on Tl(0001)", "channel": "WS₂", "contact": "Tl", "contact_structure": "hcp", "contact_face": "(0001)", "method": "One unstrained sheet on a slab of the contact, relaxed in r²SCAN+rVV10 by our DFT code, with 0.1 eV of Gaussian smearing, from a structure that the learned potential PET-MAD had chosen and relaxed. The Fermi level and the electrostatic potential are from r²SCAN+rVV10 single points in our DFT code. The work of separation is from r²SCAN+rVV10 single points on the whole and its two parts, in our DFT code. The free sheet's HSE06 band edges, from our DFT code, with corrections for spin–orbit coupling and the k-mesh from r²SCAN+rVV10 in VASP 6.6.1 (our patched build), are placed by the electrostatic potential at the sheet's innermost atoms. The values are the cells' weighted mean. The sheet can shift the work function even of this contact's underside, so that is taken from a single point on each bare slab, with the contact's atoms left in place, in r²SCAN+rVV10 in our DFT code. The change in the vacuum level is counted from that bare underside too, so it includes any change that the sheet makes by moving the contact's top atoms.", "check_against_measurements": {"summary": "Against published spectra of 18 monolayers on clean conductors (such as those of Bruix et al.), hole barriers were 0.20 eV off (root mean square, and 0.64 at worst), and the change from one channel to another 0.13 eV off, while three monolayer transistors' electron barriers (Xing et al. and Liu et al.) were 0.16 to 0.63 eV under the calculated ones. The change from one contact to another is much less sure: in those spectra it was 0.23 eV off, no better than predicting no change (0.20), and in devices, mostly of thicker flakes that were calculated as one sheet, it was 0.34 eV off against 0.42, a gain that rests on one laboratory's series, with only 5 of 14 large calculated changes measured at half their size or more. One more measured contact gave no result, as its relaxation didn't settle. A later comparison, with one spectrum each of MoSSe, WSSe, PtTe₂, phosphorene, arsenene and PbI₂ (such as that of Sakano et al.), was worse: their hole barriers were 0.38 eV off (0.73 for phosphorene), and a change of channel 0.41 eV, against 0.73 for predicting none. Beyond those, only the dichalcogenides of Mo and W, PtSe₂, InSe and GaSe were compared. The other properties, the metallic compounds and most of the other contacts weren't.", "properties": {"electron barrier": {"bar": "missed, with an error of 0.23 eV in a change of contact in spectra, against 0.20 for predicting no change, though it met the bar in devices and, over all the spectra, for a change of channel", "least_change_taken_as_resolved": "0.45 eV"}, "hole barrier": {"bar": "missed, with an error of 0.23 eV in a change of contact in spectra, against 0.20 for predicting no change, though it met the bar in devices and, over all the spectra, for a change of channel", "least_change_taken_as_resolved": "0.45 eV"}}, "failed": {"a barrier's change between two contacts, against spectra": "an error in a change of 0.23 eV, against a bar of 0.40 and 0.20 for predicting no change, though it beat that against devices"}}, "limits": "This is an ideal, clean and static contact to an undoped sheet, unlike a metal that is evaporated straight onto one. The free sheet's edges are moved rigidly, which leaves out the contact's screening of the gap and the mixing of their states. Barriers read from transistors can be far lower. Only pure Fe, Co and Ni have spin, and no charge density wave is looked for, though a contact's free top layer can relax into one. A thin slab's work function and the change in its vacuum level swing with its thickness, and the sheet can settle differently on each slab. Here the two slabs' changes are 0.17 eV apart (4.8% of the work function).", "definitions": "The electron barrier is the sheet's conduction edge less the Fermi level, and the hole barrier the Fermi level less its valence edge. The spacing is between the two facing planes of atoms. The work of separation parts the two without letting either relax.", "free_sheet": {"structure": "2H", "lattice_A": [3.17, 3.17], "ionisation_energy_eV": 5.89, "electron_affinity_eV": 3.823}, "values": {"electron_barrier_eV": 0.283, "hole_barrier_eV": 1.783, "work_function_of_slab_underside_eV": 3.558, "vacuum_level_change_on_adding_sheet_eV": 0.58, "rigid_work_of_separation_J_per_m2": 0.439, "spacing_between_outer_planes_A": 3.155}, "cells": [{"contact_thickness": "4 planes", "contact_strains": [0.0024, 0.0024], "area_A2": 139.2, "weight": 0.5, "values": {"electron_barrier_eV": 0.333, "hole_barrier_eV": 1.733, "work_function_of_slab_underside_eV": 3.524, "vacuum_level_change_on_adding_sheet_eV": 0.665, "rigid_work_of_separation_J_per_m2": 0.439, "spacing_between_outer_planes_A": 3.184}, "largest_force_eV_per_A": 0.018, "structure_from_learned_potential": {"cell_A": [[12.678, 0.0, 0.0], [-6.339, 10.98, 0.0], [0.0, 0.0, 28.625]], "symbols": ["W", "S", "S", "W", "S", "S", "W", "S", "S", "W", "S", "S", "W", "S", "S", "W", "S", "S", "W", "S", "S", "W", "S", "S", "W", "S", "S", "W", "S", "S", "W", "S", "S", "W", "S", "S", "W", "S", "S", "W", "S", "S", "W", "S", "S", "W", "S", "S", "Tl", "Tl", "Tl", "Tl", "Tl", "Tl", "Tl", "Tl", "Tl", "Tl", "Tl", "Tl", "Tl", "Tl", "Tl", "Tl", "Tl", "Tl", "Tl", "Tl", "Tl", "Tl", "Tl", "Tl", "Tl", "Tl", "Tl", "Tl", "Tl", "Tl", "Tl", "Tl", "Tl", "Tl", "Tl", "Tl", "Tl", "Tl", "Tl", "Tl", "Tl", "Tl", "Tl", "Tl", "Tl", "Tl", "Tl", "Tl", "Tl", "Tl", "Tl", "Tl"], "positions_A": [[-0.423, 1.371, 20.056], [-0.422, 3.201, 21.621], [-0.424, 3.199, 18.494], [-2.009, 4.116, 20.058], [-2.009, 5.945, 21.625], [-2.01, 5.947, 18.504], [-3.595, 6.863, 20.06], [-3.594, 8.695, 21.625], [-3.591, 8.694, 18.504], [-5.179, 9.609, 20.057], [-5.177, 11.439, 21.621], [-5.174, 11.436, 18.496], [2.748, 1.374, 20.056], [2.748, 3.203, 21.62], [2.747, 3.201, 18.492], [1.161, 4.115, 20.056], [1.164, 5.944, 21.623], [1.159, 5.944, 18.498], [-0.423, 6.86, 20.06], [-0.421, 8.693, 21.625], [-0.422, 8.689, 18.504], [-2.007, 9.608, 20.06], [-2.007, 11.441, 21.622], [-2.003, 11.435, 18.498], [5.917, 1.374, 20.055], [5.914, 3.204, 21.62], [5.917, 3.203, 18.492], [4.33, 4.118, 20.055], [4.33, 5.946, 21.621], [4.33, 5.948, 18.493], [2.745, 6.86, 20.056], [2.746, 8.691, 21.622], [2.745, 8.69, 18.496], [1.163, 9.608, 20.057], [1.162, 11.44, 21.621], [1.166, 11.437, 18.494], [9.086, 1.374, 20.056], [9.083, 3.203, 21.622], [9.085, 3.204, 18.497], [7.498, 4.119, 20.056], [7.496, 5.948, 21.624], [7.499, 5.951, 18.5], [5.913, 6.864, 20.057], [5.913, 8.693, 21.622], [5.914, 8.695, 18.496], [4.329, 9.608, 20.056], [4.331, 11.438, 21.621], [4.331, 11.436, 18.493], [-0.003, 0.007, 15.441], [3.405, 0.811, 15.392], [0.915, 3.378, 15.42], [-1.523, 5.911, 15.37], [-3.903, 8.443, 15.372], [6.794, 1.648, 15.411], [4.362, 4.214, 15.499], [1.896, 6.726, 15.397], [-0.528, 9.235, 15.382], [10.17, 2.54, 15.448], [7.775, 5.09, 15.384], [5.369, 7.609, 15.409], [2.896, 10.083, 15.467], [-0.488, 1.971, 12.506], [2.926, 2.815, 12.506], [0.488, 5.349, 12.506], [-1.95, 7.883, 12.506], [-4.389, 10.417, 12.506], [6.339, 3.66, 12.506], [3.901, 6.194, 12.506], [1.463, 8.727, 12.506], [5.364, 0.282, 12.506], [9.752, 4.504, 12.506], [7.314, 7.038, 12.506], [4.876, 9.572, 12.506], [8.777, 1.126, 12.506], [0.0, 0.0, 9.789], [3.413, 0.845, 9.789], [0.975, 3.378, 9.789], [-1.463, 5.912, 9.789], [-3.901, 8.446, 9.789], [6.827, 1.689, 9.789], [4.389, 4.223, 9.789], [1.95, 6.757, 9.789], [-0.488, 9.29, 9.789], [10.24, 2.534, 9.789], [7.802, 5.068, 9.789], [5.364, 7.601, 9.789], [2.926, 10.135, 9.789], [-0.488, 1.971, 7.0], [2.926, 2.815, 7.0], [0.488, 5.349, 7.0], [-1.95, 7.883, 7.0], [-4.389, 10.417, 7.0], [6.339, 3.66, 7.0], [3.901, 6.194, 7.0], [1.463, 8.727, 7.0], [5.364, 0.282, 7.0], [9.752, 4.504, 7.0], [7.314, 7.038, 7.0], [4.876, 9.572, 7.0], [8.777, 1.126, 7.0]]}, "structure_after_dft": {"cell_A": [[12.678, 0.0, 0.0], [-6.339, 10.98, 0.0], [0.0, 0.0, 28.625]], "symbols": ["W", "S", "S", "W", "S", "S", "W", "S", "S", "W", "S", "S", "W", "S", "S", "W", "S", "S", "W", "S", "S", "W", "S", "S", "W", "S", "S", "W", "S", "S", "W", "S", "S", "W", "S", "S", "W", "S", "S", "W", "S", "S", "W", "S", "S", "W", "S", "S", "Tl", "Tl", "Tl", "Tl", "Tl", "Tl", "Tl", "Tl", "Tl", "Tl", "Tl", "Tl", "Tl", "Tl", "Tl", "Tl", "Tl", "Tl", "Tl", "Tl", "Tl", "Tl", "Tl", "Tl", "Tl", "Tl", "Tl", "Tl", "Tl", "Tl", "Tl", "Tl", "Tl", "Tl", "Tl", "Tl", "Tl", "Tl", "Tl", "Tl", "Tl", "Tl", "Tl", "Tl", "Tl", "Tl", "Tl", "Tl", "Tl", "Tl", "Tl", "Tl"], "positions_A": [[-0.421, 1.373, 20.012], [-0.422, 3.2, 21.58], [-0.426, 3.205, 18.447], [-2.009, 4.117, 20.021], [-2.008, 5.944, 21.593], [-2.012, 5.952, 18.467], [-3.593, 6.866, 20.032], [-3.593, 8.698, 21.594], [-3.586, 8.695, 18.469], [-5.176, 9.612, 20.024], [-5.177, 11.444, 21.582], [-5.17, 11.438, 18.449], [2.751, 1.375, 20.019], [2.75, 3.205, 21.581], [2.749, 3.202, 18.446], [1.163, 4.115, 20.018], [1.167, 5.943, 21.586], [1.156, 5.946, 18.455], [-0.422, 6.86, 20.03], [-0.416, 8.693, 21.592], [-0.424, 8.688, 18.466], [-2.003, 9.61, 20.032], [-2.002, 11.445, 21.588], [-2.0, 11.434, 18.457], [5.921, 1.376, 20.018], [5.917, 3.206, 21.581], [5.919, 3.206, 18.447], [4.333, 4.12, 20.016], [4.331, 5.948, 21.581], [4.332, 5.951, 18.446], [2.746, 6.862, 20.018], [2.751, 8.693, 21.58], [2.745, 8.69, 18.446], [1.165, 9.608, 20.02], [1.168, 11.44, 21.58], [1.163, 11.435, 18.447], [9.088, 1.374, 20.011], [9.084, 3.201, 21.581], [9.084, 3.209, 18.447], [7.501, 4.122, 20.019], [7.495, 5.949, 21.588], [7.503, 5.957, 18.459], [5.914, 6.867, 20.02], [5.913, 8.698, 21.582], [5.922, 8.698, 18.45], [4.331, 9.61, 20.012], [4.332, 11.439, 21.575], [4.333, 11.439, 18.438], [-0.021, -0.031, 15.271], [3.389, 0.826, 15.263], [0.978, 3.362, 15.283], [-1.456, 5.91, 15.243], [-3.925, 8.42, 15.242], [6.818, 1.701, 15.289], [4.375, 4.216, 15.284], [1.928, 6.769, 15.267], [-0.516, 9.306, 15.245], [10.252, 2.532, 15.272], [7.805, 5.058, 15.257], [5.332, 7.583, 15.281], [2.901, 10.151, 15.285], [-0.488, 1.971, 12.522], [2.926, 2.815, 12.522], [0.488, 5.349, 12.522], [-1.95, 7.883, 12.522], [-4.389, 10.417, 12.522], [6.339, 3.66, 12.522], [3.901, 6.194, 12.522], [1.463, 8.727, 12.522], [5.364, 0.282, 12.522], [9.752, 4.504, 12.522], [7.314, 7.038, 12.522], [4.876, 9.572, 12.522], [8.777, 1.126, 12.522], [0.0, 0.0, 9.894], [3.413, 0.845, 9.894], [0.975, 3.378, 9.894], [-1.463, 5.912, 9.894], [-3.901, 8.446, 9.894], [6.827, 1.689, 9.894], [4.389, 4.223, 9.894], [1.95, 6.757, 9.894], [-0.488, 9.29, 9.894], [10.24, 2.534, 9.894], [7.802, 5.068, 9.894], [5.364, 7.601, 9.894], [2.926, 10.135, 9.894], [-0.488, 1.971, 7.182], [2.926, 2.815, 7.182], [0.488, 5.349, 7.182], [-1.95, 7.883, 7.182], [-4.389, 10.417, 7.182], [6.339, 3.66, 7.182], [3.901, 6.194, 7.182], [1.463, 8.727, 7.182], [5.364, 0.282, 7.182], [9.752, 4.504, 7.182], [7.314, 7.038, 7.182], [4.876, 9.572, 7.182], [8.777, 1.126, 7.182]]}}, {"contact_thickness": "5 planes", "contact_strains": [0.0024, 0.0024], "area_A2": 139.2, "weight": 0.5, "values": {"electron_barrier_eV": 0.233, "hole_barrier_eV": 1.833, "work_function_of_slab_underside_eV": 3.592, "vacuum_level_change_on_adding_sheet_eV": 0.495, "rigid_work_of_separation_J_per_m2": 0.439, "spacing_between_outer_planes_A": 3.126}, "largest_force_eV_per_A": 0.015, "structure_from_learned_potential": {"cell_A": [[12.678, 0.0, 0.0], [-6.339, 10.98, 0.0], [0.0, 0.0, 31.411]], "symbols": ["W", "S", "S", "W", "S", "S", "W", "S", "S", "W", "S", "S", "W", "S", "S", "W", "S", "S", "W", "S", "S", "W", "S", "S", "W", "S", "S", "W", "S", "S", "W", "S", "S", "W", "S", "S", "W", "S", "S", "W", "S", "S", "W", "S", "S", "W", "S", "S", "Tl", "Tl", "Tl", "Tl", "Tl", "Tl", "Tl", "Tl", "Tl", "Tl", "Tl", "Tl", "Tl", "Tl", "Tl", "Tl", "Tl", "Tl", "Tl", "Tl", "Tl", "Tl", "Tl", "Tl", "Tl", "Tl", "Tl", "Tl", "Tl", "Tl", "Tl", "Tl", "Tl", "Tl", "Tl", "Tl", "Tl", "Tl", "Tl", "Tl", "Tl", "Tl", "Tl", "Tl", "Tl", "Tl", "Tl", "Tl", "Tl", "Tl", "Tl", "Tl", "Tl", "Tl", "Tl", "Tl", "Tl", "Tl", "Tl", "Tl", "Tl", "Tl", "Tl", "Tl", "Tl"], "positions_A": [[-0.423, 1.373, 22.842], [-0.422, 3.203, 24.408], [-0.424, 3.2, 21.281], [-2.009, 4.118, 22.843], [-2.009, 5.947, 24.411], [-2.01, 5.948, 21.289], [-3.595, 6.865, 22.846], [-3.594, 8.696, 24.411], [-3.592, 8.695, 21.289], [-5.179, 9.61, 22.843], [-5.177, 11.441, 24.408], [-5.175, 11.438, 21.283], [2.748, 1.375, 22.842], [2.747, 3.205, 24.407], [2.747, 3.203, 21.279], [1.162, 4.117, 22.843], [1.163, 5.946, 24.41], [1.16, 5.946, 21.284], [-0.423, 6.862, 22.846], [-0.422, 8.695, 24.411], [-0.421, 8.691, 21.29], [-2.007, 9.61, 22.846], [-2.007, 11.443, 24.409], [-2.004, 11.438, 21.284], [5.917, 1.376, 22.842], [5.914, 3.206, 24.407], [5.917, 3.204, 21.279], [4.33, 4.119, 22.842], [4.33, 5.948, 24.408], [4.33, 5.95, 21.281], [2.745, 6.862, 22.843], [2.746, 8.693, 24.408], [2.745, 8.692, 21.283], [1.162, 9.61, 22.843], [1.162, 11.441, 24.408], [1.166, 11.439, 21.281], [9.086, 1.375, 22.842], [9.084, 3.205, 24.408], [9.085, 3.206, 21.284], [7.498, 4.121, 22.842], [7.497, 5.949, 24.41], [7.499, 5.952, 21.286], [5.913, 6.865, 22.844], [5.913, 8.694, 24.409], [5.913, 8.697, 21.283], [4.329, 9.609, 22.843], [4.331, 11.44, 24.407], [4.332, 11.438, 21.28], [-0.007, 0.023, 18.238], [3.412, 0.815, 18.186], [0.894, 3.378, 18.214], [-1.547, 5.907, 18.164], [-3.906, 8.459, 18.167], [6.789, 1.644, 18.205], [4.351, 4.219, 18.309], [1.878, 6.713, 18.188], [-0.526, 9.223, 18.173], [10.143, 2.542, 18.241], [7.754, 5.106, 18.176], [5.362, 7.627, 18.204], [2.889, 10.075, 18.268], [-0.488, 1.971, 15.295], [2.926, 2.815, 15.295], [0.488, 5.349, 15.295], [-1.95, 7.883, 15.295], [-4.389, 10.417, 15.295], [6.339, 3.66, 15.295], [3.901, 6.194, 15.295], [1.463, 8.727, 15.295], [5.364, 0.282, 15.295], [9.752, 4.504, 15.295], [7.314, 7.038, 15.295], [4.876, 9.572, 15.295], [8.777, 1.126, 15.295], [0.0, 0.0, 12.544], [3.413, 0.845, 12.544], [0.975, 3.378, 12.544], [-1.463, 5.912, 12.544], [-3.901, 8.446, 12.544], [6.827, 1.689, 12.544], [4.389, 4.223, 12.544], [1.95, 6.757, 12.544], [-0.488, 9.29, 12.544], [10.24, 2.534, 12.544], [7.802, 5.068, 12.544], [5.364, 7.601, 12.544], [2.926, 10.135, 12.544], [-0.488, 1.971, 9.805], [2.926, 2.815, 9.805], [0.488, 5.349, 9.805], [-1.95, 7.883, 9.805], [-4.389, 10.417, 9.805], [6.339, 3.66, 9.805], [3.901, 6.194, 9.805], [1.463, 8.727, 9.805], [5.364, 0.282, 9.805], [9.752, 4.504, 9.805], [7.314, 7.038, 9.805], [4.876, 9.572, 9.805], [8.777, 1.126, 9.805], [0.0, 0.0, 7.0], [3.413, 0.845, 7.0], [0.975, 3.378, 7.0], [-1.463, 5.912, 7.0], [-3.901, 8.446, 7.0], [6.827, 1.689, 7.0], [4.389, 4.223, 7.0], [1.95, 6.757, 7.0], [-0.488, 9.29, 7.0], [10.24, 2.534, 7.0], [7.802, 5.068, 7.0], [5.364, 7.601, 7.0], [2.926, 10.135, 7.0]]}, "structure_after_dft": {"cell_A": [[12.678, 0.0, 0.0], [-6.339, 10.98, 0.0], [0.0, 0.0, 31.411]], "symbols": ["W", "S", "S", "W", "S", "S", "W", "S", "S", "W", "S", "S", "W", "S", "S", "W", "S", "S", "W", "S", "S", "W", "S", "S", "W", "S", "S", "W", "S", "S", "W", "S", "S", "W", "S", "S", "W", "S", "S", "W", "S", "S", "W", "S", "S", "W", "S", "S", "Tl", "Tl", "Tl", "Tl", "Tl", "Tl", "Tl", "Tl", "Tl", "Tl", "Tl", "Tl", "Tl", "Tl", "Tl", "Tl", "Tl", "Tl", "Tl", "Tl", "Tl", "Tl", "Tl", "Tl", "Tl", "Tl", "Tl", "Tl", "Tl", "Tl", "Tl", "Tl", "Tl", "Tl", "Tl", "Tl", "Tl", "Tl", "Tl", "Tl", "Tl", "Tl", "Tl", "Tl", "Tl", "Tl", "Tl", "Tl", "Tl", "Tl", "Tl", "Tl", "Tl", "Tl", "Tl", "Tl", "Tl", "Tl", "Tl", "Tl", "Tl", "Tl", "Tl", "Tl", "Tl"], "positions_A": [[-0.42, 1.377, 22.712], [-0.421, 3.203, 24.28], [-0.425, 3.208, 21.146], [-2.007, 4.12, 22.72], [-2.007, 5.947, 24.292], [-2.011, 5.955, 21.166], [-3.592, 6.869, 22.732], [-3.592, 8.701, 24.294], [-3.585, 8.698, 21.169], [-5.175, 9.615, 22.723], [-5.176, 11.447, 24.281], [-5.169, 11.442, 21.149], [2.752, 1.378, 22.718], [2.751, 3.208, 24.28], [2.749, 3.205, 21.145], [1.164, 4.118, 22.717], [1.168, 5.946, 24.285], [1.157, 5.95, 21.154], [-0.421, 6.864, 22.729], [-0.415, 8.697, 24.291], [-0.422, 8.691, 21.165], [-2.002, 9.613, 22.731], [-2.001, 11.448, 24.286], [-2.0, 11.437, 21.157], [5.922, 1.379, 22.717], [5.917, 3.209, 24.28], [5.92, 3.208, 21.145], [4.334, 4.123, 22.714], [4.332, 5.951, 24.28], [4.333, 5.955, 21.145], [2.748, 6.865, 22.716], [2.752, 8.696, 24.279], [2.746, 8.694, 21.145], [1.166, 9.611, 22.719], [1.168, 11.443, 24.279], [1.165, 11.438, 21.145], [9.088, 1.378, 22.711], [9.085, 3.204, 24.28], [9.085, 3.212, 21.147], [7.501, 4.124, 22.718], [7.496, 5.952, 24.287], [7.504, 5.96, 21.158], [5.915, 6.87, 22.719], [5.914, 8.701, 24.282], [5.923, 8.701, 21.149], [4.333, 9.613, 22.712], [4.333, 11.442, 24.274], [4.334, 11.442, 21.137], [-0.003, -0.015, 18.035], [3.413, 0.84, 18.019], [0.984, 3.373, 18.036], [-1.452, 5.916, 18.0], [-3.904, 8.439, 17.995], [6.837, 1.698, 18.042], [4.391, 4.222, 18.042], [1.945, 6.765, 18.025], [-0.493, 9.303, 18.002], [10.258, 2.536, 18.039], [7.814, 5.07, 18.017], [5.353, 7.594, 18.032], [2.92, 10.144, 18.042], [-0.488, 1.971, 15.295], [2.926, 2.815, 15.295], [0.488, 5.349, 15.295], [-1.95, 7.883, 15.295], [-4.389, 10.417, 15.295], [6.339, 3.66, 15.295], [3.901, 6.194, 15.295], [1.463, 8.727, 15.295], [5.364, 0.282, 15.295], [9.752, 4.504, 15.295], [7.314, 7.038, 15.295], [4.876, 9.572, 15.295], [8.777, 1.126, 15.295], [0.0, 0.0, 12.658], [3.413, 0.845, 12.658], [0.975, 3.378, 12.658], [-1.463, 5.912, 12.658], [-3.901, 8.446, 12.658], [6.827, 1.689, 12.658], [4.389, 4.223, 12.658], [1.95, 6.757, 12.658], [-0.488, 9.29, 12.658], [10.24, 2.534, 12.658], [7.802, 5.068, 12.658], [5.364, 7.601, 12.658], [2.926, 10.135, 12.658], [-0.488, 1.971, 10.031], [2.926, 2.815, 10.031], [0.488, 5.349, 10.031], [-1.95, 7.883, 10.031], [-4.389, 10.417, 10.031], [6.339, 3.66, 10.031], [3.901, 6.194, 10.031], [1.463, 8.727, 10.031], [5.364, 0.282, 10.031], [9.752, 4.504, 10.031], [7.314, 7.038, 10.031], [4.876, 9.572, 10.031], [8.777, 1.126, 10.031], [0.0, 0.0, 7.326], [3.413, 0.845, 7.326], [0.975, 3.378, 7.326], [-1.463, 5.912, 7.326], [-3.901, 8.446, 7.326], [6.827, 1.689, 7.326], [4.389, 4.223, 7.326], [1.95, 6.757, 7.326], [-0.488, 9.29, 7.326], [10.24, 2.534, 7.326], [7.802, 5.068, 7.326], [5.364, 7.601, 7.326], [2.926, 10.135, 7.326]]}}], "run_times": ["starting structure from the learned potential PET-MAD, 2 runs (100 to 113 atoms): 33 to 34 s each on 16 vCPUs (Intel Xeon).", "r²SCAN+rVV10 relaxation in our DFT code, 2 runs (100 to 113 atoms): 219 to 627 s each on 60 vCPUs (AMD EPYC).", "r²SCAN+rVV10 single point in our DFT code, 2 runs (100 to 113 atoms): 166 to 416 s each on 60 vCPUs (AMD EPYC).", "r²SCAN+rVV10 single points on the whole and its two parts in our DFT code, 2 runs (100 to 113 atoms): 117 to 262 s each on 60 vCPUs (AMD EPYC, Intel Xeon).", "single point in r²SCAN+rVV10, in our DFT code, 2 runs (52 to 65 atoms): 189 to 286 s each on 16 vCPUs (AMD EPYC, Intel Xeon)."]}